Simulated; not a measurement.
{"formula": "KTi2SbO6", "space_group": "C2/c", "property": "orbital make-up of the electronic states", "method": {"name": "r²SCAN, with Löwdin's projections of the states", "program": "our DFT code", "known_error": "In our tests on 61 crystals, our DFT code and VASP agreed within 0.05 eV on a centre and 1 point on a share nine times in ten, but another choice of orbitals often changes a share by 10 to 60% of itself, and typically moves a centre by 0.1 eV, or by 0.3 for an early metal's d and 0.7 for a metal's p."}, "notes": ["Our DFT code projects the states on free atoms' orbitals, made orthogonal by Löwdin's method, and our own script averages over energy, so counts and shares are approximate.", "A shell's centre is the mean energy of the middle 80% of its filled states, over all its element's atoms, and its marks are the means around their 10% and 90% points. Its count includes its share of the bonds, so a formally empty shell has one too.", "What a shell has below the lowest energy that is counted, as in the 2s bands of N, O and F, is left out, so its count can be short.", "Energies are from the valence-band top, and states are counted down to −12 eV, or −17 for K 3p and Sb 5s. A shell may have gaps between its marks, so its centre is a mean and needn't be a level. Weight in a distant band can pull a mark far out, and the centre too.", "The shares of the highest filled and the lowest empty state are means over any states that are degenerate with them. Those within 0.3 eV can differ, since a flatter band nearby can outweigh that state.", "The rest of the states lies in shells that aren't named, such as most elements' outer s, or in no orbital, as between the atoms. Most metals' empty p shells aren't projected on, so their neighbours' counts and shares take in part of that weight.", "These states are calculated without spin–orbit coupling, which would split Sb 5p.", "The remaining notes are on the crystal's structure and ground state.", "In a wide-gap oxide of Ti, V, Nb, Ta, Mo or W, the gap in r²SCAN is typically 0 to 15% below the measured edge of absorption, by our tests."], "values": {"filled_shells": {"K 3p": {"electrons_per_atom": 6.0, "centre_eV": -11.64, "lower_mark_eV": -11.8, "upper_mark_eV": -11.5}, "Ti 3d": {"electrons_per_atom": 2.1, "centre_eV": -3.17, "lower_mark_eV": -4.3, "upper_mark_eV": -1.6}, "Sb 5s": {"electrons_per_atom": 1.5, "centre_eV": -5.54, "lower_mark_eV": -7.9, "upper_mark_eV": -0.2}, "Sb 5p": {"electrons_per_atom": 1.5, "centre_eV": -3.4, "lower_mark_eV": -4.4, "upper_mark_eV": -0.2}, "O 2p": {"electrons_per_atom": 4.9, "centre_eV": -2.58, "lower_mark_eV": -4.4, "upper_mark_eV": -1.2}}, "shares_within_0.3_eV_of_the_valence_band_top_percent": {"O 2p": 53, "Sb 5s": 20, "Sb 5p": 15, "Ti 3d": 7, "the rest": 6}, "shares_within_0.3_eV_of_the_conduction_band_bottom_percent": {"Ti 3d": 82, "O 2p": 9, "Sb 5p": 4, "the rest": 5}, "shares_of_the_highest_filled_state_percent": {"O 2p": 54, "Sb 5s": 22, "Sb 5p": 14, "Ti 3d": 5, "the rest": 5}, "shares_of_the_lowest_empty_state_percent": {"Ti 3d": 85, "O 2p": 5, "Sb 5p": 4, "the rest": 6}}, "structure": {"cell": {"a": 11.335, "b": 9.952, "c": 6.132, "beta": 108.01}, "sites": [["K", "4e", 0, 0.094, 0.25], ["Ti", "8f", 0.2339, 0.4025, 0.2332], ["Sb", "4e", 0, 0.696, 0.25], ["O", "8f", 0.1073, 0.1645, 0.681], ["O", "8f", 0.119, 0.2834, 0.1045], ["O", "8f", 0.2225, 0.4737, 0.5072]], "relaxed_in": "r²SCAN", "starting_structure": "a calculated one from the Alexandria database"}, "ground_state": {"method": "r²SCAN", "program": "our DFT code", "energy_above_hull_meV_per_atom": 76, "magnetic_order": "none"}, "notes_on_the_results": {"notes": ["The highest energy at which K 3p holds most of the states is −11.48 eV, and the next band begins 3.55 eV above that."]}, "run_times": {"this_property": ["Our DFT code, r²SCAN single point with density of states (20 atoms, 80 k-points, 640-point k-mesh for the density of states): 26 s on 16 vCPUs (AMD EPYC)."]}}